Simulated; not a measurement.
{"formula": "InAl4Sb5", "space_group": "Imm2", "property": "point defect", "of": {"defect": "Sb on In's site"}, "method": {"name": "r²SCAN+rVV10 supercell at one k-point, searched from several starting structures in PBEsol, corrected for its size, and set against HSE06's band edges", "program": "VASP 6.6.1, with our DFT code for the band edges and the permittivity, and pydefect 0.10.1 for the correction", "known_error": "This sort of defect wasn't checked systematically, but donors' levels deeper than 0.1 eV were 0.4 eV from measured ones on average, and anion vacancies' 0.6 eV; formation energies were 0.5 eV off for Schottky and Frenkel pairs, nearly all in halides, and a like calculation of neutral oxygen vacancies was 0.8 eV off."}, "notes": ["Charges from +2 to −4 were calculated, in a supercell of 50 atoms whose images lie 10.8 Å apart. There, at one mean-value k-point, away from Γ, VASP relaxed 25 defect structures with PBEsol, and then, with r²SCAN+rVV10, the best at each charge that the defect held. A relaxation stops, often at its first step in the second functional, once it is predicted to gain under 4 meV more in the first or 8 meV in the second, and that gain is counted. One that runs out of steps may have up to 50 meV left. The size correction (after Kumagai and Oba) uses a static permittivity of 12.3.", "The remaining notes are on the crystal's structure and ground state.", "The gap in r²SCAN+rVV10 is typically 20 to 30% too narrow, by our tests.", "With spin–orbit coupling a gap in r²SCAN+rVV10 is usually too narrow, so it needn't be nearer the real one than the gap without."], "caution": "Some of these results are doubtful; see the notes after them.", "values": {"host_band_gap_eV": 1.6, "stable_charges": [2, 1, 0, -1, -2], "transition_levels": [{"charges": "+2/+1", "above_valence_band_eV": 0.27, "below_conduction_band_eV": 1.33}, {"charges": "+1/0", "above_valence_band_eV": 0.68, "below_conduction_band_eV": 0.92}, {"charges": "0/-1", "above_valence_band_eV": 1.45, "below_conduction_band_eV": 0.16}, {"charges": "-1/-2", "above_valence_band_eV": 1.47, "below_conduction_band_eV": 0.13}], "formation_energy_with_fermi_level_at_valence_band_top_eV": {"+2": 0.47, "+1": 0.74, "0": 1.42, "-1": 2.86, "-2": 4.33, "-3": 6.35, "-4": 8.19}, "formation_energy_with_fermi_level_in_mid_gap_eV": 1.42, "growth_for_these_energies": {"favours_the_defect": "most", "chemical_potentials_from_elements_at_0_K_eV": {"Sb": 0.0, "In": -0.41}, "in_equilibrium_with": ["elemental Sb", "solid AlSb from the Materials Project"]}, "opposite_growth": {"chemical_potentials_from_elements_at_0_K_eV": {"Sb": -0.41, "In": 0.0}, "in_equilibrium_with": ["elemental In", "solid AlSb from the Materials Project"], "adds_to_formation_energy_eV": 0.82}, "unpaired_electrons": {"+2": 0, "+1": 1, "0": 0, "-1": 1, "-2": 0}, "capture_of_a_carrier": {"charge_before": 1, "captures": "electron", "zero_phonon_line_eV": 0.92, "relaxation_energy_eV": 0.12, "mean_phonon_energy_meV": 23, "huang_rhys_factor": 5.1, "classical_barrier_to_nonradiative_capture_eV": 1.38, "emission_peak_if_radiative_eV": 0.81, "emission_width_at_300_K_eV": 0.19}}, "structure": {"cell": {"a": 4.401, "b": 22.021, "c": 6.23}, "sites": [["In", "2a", 0, 0, 0], ["Al", "4d", 0, 0.2021, 0.0005], ["Al", "4d", 0, 0.3975, 0.9989], ["Sb", "2b", 0, 0.5, 0.2244], ["Sb", "4d", 0, 0.1053, 0.2564], ["Sb", "4d", 0, 0.3, 0.2548]], "relaxed_in": "r²SCAN+rVV10", "starting_structure": "a calculated one, made by putting other elements into a structure from the Materials Project or the Crystallography Open Database and relaxing it with the learned potential PET-OMat"}, "ground_state": {"method": "r²SCAN+rVV10", "program": "our DFT code", "energy_above_hull_meV_per_atom": 3, "magnetic_order": "none"}, "notes_on_the_results": {"notes": ["Aligned by the mean electrostatic potential, HSE06's valence-band top lies 0.18 eV below r²SCAN+rVV10's, and its conduction-band bottom 0.15 eV above r²SCAN+rVV10's, whose gap is 1.27 eV with the supercell's settings. These values leave out spin–orbit coupling, which narrows the ground state's gap by 0.18 eV. Unless it is said below, a deep level stays put while those edges move, so its depth changes by that edge's shift.", "At a charge of +2, it has 4 Sb at 2.83 to 2.87 Å, where In had 4 Sb at 2.80 Å. At a charge of +1, with one unpaired electron and 79% of the atoms' spin on five Sb, it has 4 Sb at 2.86 to 2.94 Å, where In had 4 Sb at 2.80 Å. At a charge of 0, it has 4 Sb at 2.88 to 2.99 Å, where In had 4 Sb at 2.80 Å. At a charge of −1, with one unpaired electron and 48% of the atoms' spin on two Sb, it has 4 Sb at 2.89 to 3.53 Å, 2 Al at 3.48 to 3.52 Å and 1 In at 3.51 Å, where In had 4 Sb at 2.80 Å, and lies 1.2 Å off the site. At a charge of −2, it has 1 Al at 2.83 Å and 3 Sb at 2.90 to 3.04 Å, where In had 4 Sb at 2.80 Å (of which 1 Sb is now 3.56 Å away), and lies 1.2 Å off the site, and one Sb atom has moved 1.1 Å away from the defect's site.", "At a charge of −4 it or the atoms near it can rearrange, but the best such structure that was found misses being stable by 0.66 eV where it comes nearest: it has 2 Al at 2.77 to 2.80 Å and 2 Sb at 2.97 to 3.06 Å, where In had 4 Sb at 2.80 Å (of which 2 Sb are now 3.48 to 3.61 Å away), and lies 1.6 Å off the site, and one Sb atom has moved 1.4 Å away from the defect's site.", "These energies put the crystal 3 meV per atom above its competing phases of other formulas, which is within the functional's error, so it is taken as level with them, which narrows the chemical potentials' range or fixes them.", "At a charge of +1 the defect can capture an electron from the conduction-band bottom, which frees 0.92 eV. The atoms then move, by 3.1 amu^½ Å in mass-weighted distance, and give 0.12 eV to phonons, so the emission peaks at 0.81 eV. By the forces that set off that motion, the phonons' mean energy is 23 meV, and so the Huang–Rhys factor is 5.1. That makes the band 0.12 eV wide at half its height in the cold, and 0.19 eV at 300 K. The two states' parabolas cross 1.4 eV up, which is the classical barrier to capture without light. Any error in HSE06's gap passes into these energies. Stiff modes rule the phonons' mean energy, so the Huang–Rhys factor is a lower bound. In our tests in GaN, this method's emission peaks were 0.15 to 0.9 eV too low.", "That near the valence-band top, and at so high a charge, (+2/+1) may not lie in the gap at all, given the error of the correction for the cell's size. That near the conduction-band bottom, and at so high a charge, (−1/−2) may not lie in the gap at all, given the error of the correction for the cell's size.", "At a charge of −3, where it isn't stable, the last carriers may be the band's own, which only so small a cell holds near the defect. The size correction reaches 1.8 eV, so the energy at a charge of −4 is less sure. The level (−1/−2) lies inside r²SCAN's own conduction band, and would leave the gap if it moved with that edge to HSE06's. The charge −1 is stable by only 0.01 eV, which is within this method's error, so it may not be stable at all. Only the nearest neighbours are listed, so longer bonds may be left out."]}, "run_times": {"this_property": ["Our DFT code, r²SCAN single point, 2 runs (10 atoms): 10 s (25 k-points) and 25 s (120 k-points) on 4 vCPUs (Intel Xeon).", "Our DFT code, r²SCAN single point with band energies, 5 runs (10 atoms): from 6 s (25 k-points, bands at 7 k-points) to 62 s (25 k-points, bands at 63 k-points) on 4 vCPUs, summing to 1.8 min.", "Our DFT code, HSE06 single point with band energies (10 atoms, 64 k-points, bands at 3 k-points): 3.0 min on 16 vCPUs (AMD EPYC).", "Our DFT code, r²SCAN DFPT Γ-point phonons, permittivity and Born charges with their ground state (10 atoms, 80 k-points, 280-point k-mesh for the density and further k-points of its own for the field's response): 2.2 min on 16 vCPUs (AMD EPYC).", "pydefect, finite-size charge corrections, 27 runs: 2 to 4 s each on 4 vCPUs, summing to 71 s.", "Its runs, timed or not, include those on the perfect crystal, and any on an element, but not those behind its hull of competing phases."]}}